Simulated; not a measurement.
{"formula": "KIBr6", "space_group": "P1", "property": "effective masses", "method": {"name": "r²SCAN+rVV10 without spin–orbit coupling or phonons, as the bare bands' conductivity masses, averaged over each edge's carriers at 300 K", "program": "The DFT code and BoltzTraP2 26.3.1", "known_error": "In our tests against HSE06 with spin–orbit coupling, r²SCAN's mean masses were 8% off for the electrons of 12 semiconductors and 13% off for the holes of nine, which were mostly too light."}, "notes": ["A carrier's mass is the harmonic mean over directions.", "The distance to the next band is the least at one k-point, among the states within 0.1 eV of the edge.", "Spin–orbit coupling on its heavy atoms can change the masses markedly.", "Coordinates of k are in the reciprocal axes of the conventional cell.", "The remaining notes are on the crystal's structure and ground state.", "The gap of a halide in r²SCAN+rVV10 is typically 25 to 35% too narrow, by our tests."], "caution": "The crystal's structure or ground state is in some doubt; see the notes after the results.", "values": {"electron_mass_mₑ": 1.2, "electron_masses_by_direction_mₑ": {"at 3° from c": 0.4, "at 24° from [110]": 16, "at 23° from [1−10]": 36}, "electron_density_of_states_mass_mₑ": 5.0, "effective_density_of_conduction_states_at_300_K_per_cm3": 2.8e+20, "conduction_bottom_at": "zone-boundary point k = (0, 0.5, −0.5)", "distance_to_the_next_conduction_band_eV": 0.2, "hole_mass_mₑ": 1.9, "hole_masses_by_direction_mₑ": {"at 24° from [110]": 1.1, "at 9° from [1−10]": 1.6, "at 2° from the normal to the ab plane": 23}, "hole_density_of_states_mass_mₑ": 2.4, "effective_density_of_valence_states_at_300_K_per_cm3": 9.3e+19, "valence_top_at": "zone-boundary point k = (0.5, 0, 0)", "distance_to_the_next_valence_band_eV": 0.2}, "structure": {"cell": {"a": 5.174, "b": 6.771, "c": 8.821, "alpha": 114.02, "beta": 90.37, "gamma": 98.01}, "sites": [["K", "1a", 0, 0, 0], ["I", "1a", 1.2782, 0.661, 0.298], ["Br", "1a", 0.4082, 0.68, 0.0017], ["Br", "1a", 0.5506, 0.323, 0.2327], ["Br", "1a", 0.5677, 0.0423, 0.7338], ["Br", "1a", 0.9281, 0.3335, 0.8319], ["Br", "1a", 0.9965, 0.9815, 0.3641], ["Br", "1a", 1.1556, 0.6355, 0.5833]], "relaxed_in": "r²SCAN+rVV10", "starting_structure": "a calculated one from the Open Quantum Materials Database"}, "ground_state": {"method": "r²SCAN+rVV10", "program": "dft", "energy_above_hull_meV_per_atom": 28, "magnetic_order": "none"}, "notes_on_the_results": {"notes": ["The remaining notes are on the crystal's structure and ground state.", "The crystal's relaxation moved far from the starting structure.", "Started from a learned potential's guess instead, DFT relaxes the crystal into another form, with space group P1 and 35.88 Å³ per atom, which is 5 meV per atom lower.", "Another structure of this formula, one built by analogy with a form of KAuBr₆, in space group P-1, lies 21 meV per atom below the crystal."]}, "run_times": {"this_property": ["r²SCAN+rVV10 single point with band energies, 5 runs (8 atoms, 45 k-points): from 9 s (bands at 100 k-points) to 26 s (bands at 320 k-points) on 16 vCPUs (Intel Xeon), summing to 93 s.", "BoltzTraP2, band interpolation and Boltzmann transport (8 atoms, 4 bands, 635 irreducible k-points): 13 s on 4 vCPUs (AMD EPYC).", "Together these used 26 vCPU-minutes."]}}